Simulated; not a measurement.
{"material": "PdSn₂ with Ag on 4 of 8 Pd sites and Pb on 8 of 16 Sn sites", "family": "alloyed compounds of solder joints and wire bonds", "design": {"compound": "PdSn2", "pad_additive": "Ag", "pad_percent": 50, "solder_additive": "Pb", "solder_percent": 50}, "formula": "PdAgSn2Pb2", "started_from": "a measured structure of the plain compound (Solid State Sciences 6, 147, 2004; Crystallography Open Database 1536200)", "space_group_of_that_start": "I4_1/acd", "method": "r²SCAN, at 0 K, with the cell and atoms relaxed and without spin–orbit coupling", "check_against_measurements": {"summary": "For plain compounds the change of volume passed its check against diffraction, where differences between two missed by 1.6 percentage points (root mean square, 106 crystals), or 2.1 for those of Fe and Co (19). So did an additive's effect on it in alloys without Fe or Co, missing by 0.8 in 10 series. The heat was compared with calorimetry on 52 crystals, and on 11 additions, whose effects it missed by 3.7 kJ for each mole of atoms, against a bar of 2.5, and the energy above rivals is unchecked.", "properties": {"change of volume": {"bar": "missed, with an error in an additive's effect of 1.01 percentage points in alloys with Fe or Co, the only ones that missed, against a bar of 1 and 1.7 for predicting no change", "least_change_taken_as_resolved": "2.2 percentage points"}, "heat of reaction": {"bar": "missed, with an error in a change of 11 kJ for each mole of atoms, against a bar of 8 and 27 for predicting no change", "least_change_taken_as_resolved": "11.1 kJ/mol of atoms"}}}, "warnings": "The compound is in the lowest of the ordered structures that were tried, which isn't always the one that is known, and it may form only when hot or under pressure. Most measured compounds of Cu, Ni, Fe and Co give out more heat than is calculated, so a positive heat needn't mean that one doesn't form. The rivals are the elements and a list of binary compounds, calculated in the same way, with no solid solutions or ternary compounds. Phonons aren't tested.", "volume_change_on_forming_from_the_solid_elements_percent": -1.61, "heat_of_formation_kJ_per_mole_of_atoms": -13.57, "energy_above_its_rivals_kJ_per_mole_of_atoms": 6.66, "rivals_lowest_mixture_by_shares_of_the_atoms": {"Ag": 0.167, "Pb": 0.333, "PdSn2": 0.5}, "largest_move_of_an_atom_on_relaxing_angstrom": 0.29, "largest_strain_of_the_cells_shape_percent": 1.2, "passes_the_test_of_stability": false, "test_of_stability": "On relaxing, no atom moves by over 0.6 Å and the cell's shape strains by at most 12%. The crystal also lies at most 5 kJ for each mole of atoms above its rivals, or, if the compound without additives already lies above its own rivals, at most 5 kJ more than that.", "volume_cubic_angstrom_per_atom": 24.541, "density_g_per_cm3": 9.767, "structure_before_relaxing": {"cell_angstrom": [[6.8071, 0.0, 0.0], [0.0, 6.8071, 0.0], [-3.4035, -3.4035, 12.7694]], "symbols": ["Ag", "Ag", "Ag", "Pd", "Pd", "Ag", "Pd", "Pd", "Pb", "Pb", "Sn", "Sn", "Pb", "Pb", "Sn", "Sn", "Pb", "Pb", "Sn", "Sn", "Sn", "Sn", "Pb", "Pb"], "fractional_positions": [[0.5583, 0.5583, 0.1166], [0.6917, 0.1917, 0.3834], [0.8083, 0.3083, 0.6166], [0.4417, 0.4417, 0.8834], [0.1917, 0.6917, 0.3834], [0.0583, 0.0583, 0.1166], [0.9417, 0.9417, 0.8834], [0.3083, 0.8083, 0.6166], [0.875, 0.3776, 0.25], [0.375, 0.3724, 0.25], [0.6276, 0.125, 0.75], [0.6224, 0.625, 0.75], [0.375, 0.8724, 0.25], [0.875, 0.8776, 0.25], [0.1224, 0.625, 0.75], [0.1276, 0.125, 0.75], [0.5922, 0.5922, 0.5], [0.6578, 0.1578, 0.0], [0.8422, 0.6578, 0.0], [0.4078, 0.0922, 0.5], [0.9078, 0.9078, 0.5], [0.3422, 0.8422, 0.0], [0.1578, 0.3422, 0.0], [0.0922, 0.4078, 0.5]]}, "structure_after_relaxing": {"cell_angstrom": [[6.8176, -0.002, 0.0517], [-0.002, 6.8303, -0.0008], [-3.3104, -3.4164, 12.6237]], "symbols": ["Ag", "Ag", "Ag", "Pd", "Pd", "Ag", "Pd", "Pd", "Pb", "Pb", "Sn", "Sn", "Pb", "Pb", "Sn", "Sn", "Pb", "Pb", "Sn", "Sn", "Sn", "Sn", "Pb", "Pb"], "fractional_positions": [[0.55123, 0.56356, 0.10431], [0.70204, 0.19021, 0.39978], [0.81832, 0.30565, 0.62803], [0.42844, 0.442, 0.87095], [0.2027, 0.70767, 0.39417], [0.05057, 0.04282, 0.10466], [0.92869, 0.92721, 0.8714], [0.32146, 0.81978, 0.63003], [0.87618, 0.38169, 0.25291], [0.36991, 0.37995, 0.25236], [0.62164, 0.12508, 0.75549], [0.61671, 0.62875, 0.74816], [0.37674, 0.87607, 0.2522], [0.88377, 0.87201, 0.25346], [0.12706, 0.62828, 0.74752], [0.13538, 0.11567, 0.75674], [0.60712, 0.6163, 0.50396], [0.6338, 0.14406, -0.00728], [0.81349, 0.65944, -0.01908], [0.41464, 0.07488, 0.51066], [0.94844, 0.91458, 0.51322], [0.31359, 0.82187, -0.01923], [0.13334, 0.34929, -0.0075], [0.12475, 0.4132, 0.50312]]}, "additives_sites": "One ordered arrangement, the lowest that the learned potential PET-MAD found on relaxing candidates. It also gave the starting volume.", "run_times": ["search of arrangements with the learned potential PET-MAD (24 atoms): 172 s on 16 vCPUs (AMD EPYC).", "r²SCAN relaxation of the cell, 2 runs (24 atoms): 1,878 to 3,083 s each on 16 vCPUs (Intel Xeon).", "r²SCAN bands in the DFT code (24 atoms): 301 s on 16 vCPUs (Intel Xeon)."]}